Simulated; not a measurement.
{"formula": "MgSn3Cl8", "space_group": "C222", "property": "Mössbauer parameters", "of": {"nucleus": "119Sn"}, "method": {"name": "r²SCAN+rVV10", "program": "dft", "known_error": "In our tests its isomer shifts missed 27 measured ones by 0.12 mm/s on average, and its splittings were typically a quarter off, and too large for tin(II)."}, "notes": ["The parameters are for atoms at rest. Velocities are for the γ ray of 23.87 keV. The splitting has the sign of eQVzz, for the excited level's tabulated quadrupole moment Q of −132 mb (Stone, IAEA, INDC(NDS)-0833, 2021). A site's number counts its element's sites in the structure's order.", "The isomer shift is against CaSnO₃ or SnO₂, from the density at the nucleus by a straight line that is fitted to the measured shifts of 27 sites. How well it ranks similar crystals hasn't been tested.", "Spin–orbit coupling is left out, which can move the gradients at and beside Sn. In our tests it moved some heavy elements' by next to nothing, and Bi's in Bi₂Se₃ by over half.", "The remaining notes are on the crystal's structure and ground state.", "The gap of a halide in r²SCAN+rVV10 is typically 25 to 35% too narrow, by our tests.", "With spin–orbit coupling a gap in r²SCAN+rVV10 is usually too narrow, so it needn't be nearer the real one than the gap without."], "values": {"sites": {"Sn1": {"isomer_shift_mm_per_s": 4.39, "quadrupole_splitting_mm_per_s": -0.3, "Vzz_1e21_V_per_m2": 3.58, "asymmetry": 0.26, "Vzz_axis": "along a"}, "Sn2": {"isomer_shift_mm_per_s": 4.3, "quadrupole_splitting_mm_per_s": -0.26, "Vzz_1e21_V_per_m2": 3.09, "asymmetry": 0.44, "Vzz_axis": "at 67° to its shortest bond (to Cl)"}}, "mean_isomer_shift_mm_per_s": 4.33}, "structure": {"cell": {"a": 7.773, "b": 11.45, "c": 8.039}, "sites": [["Mg", "2a", 0, 0, 0], ["Sn", "2d", 0, 0, 0.5], ["Sn", "4k", 0.25, 0.25, 0.2434], ["Cl", "4g", 0, 0.2195, 0], ["Cl", "4h", 0, 0.2483, 0.5], ["Cl", "8l", 0.2302, 0.0026, 0.222]], "relaxed_in": "r²SCAN+rVV10", "starting_structure": "a calculated one from the Alexandria database"}, "ground_state": {"method": "r²SCAN+rVV10", "program": "dft", "energy_above_hull_meV_per_atom": 89, "magnetic_order": "none"}, "notes_on_the_results": {"notes": ["By Löwdin's projections, Sn1's valence shell holds 1.98 s and 1.30 p electrons, of which the p orbital along the axis of Vzz holds 0.39 electrons, and the two across it 0.45 each on average; Sn2's valence shell holds 1.94 s and 1.32 p electrons, of which the p orbital along the axis of Vzz holds 0.41 electrons, and the two across it 0.46 each on average. These counts move charge from anions to cations, so they compare only between sites with like neighbours, and to about 0.03 electron. In our tests an imbalance of under 0.2 electron followed the gradient poorly. In a few test crystals an s electron was worth about +3.6 mm/s of shift, and a p electron −0.4."]}, "run_times": {"this_property": ["r²SCAN+rVV10 single point with electric field gradients (12 atoms, 128 k-points): 49 s on 4 vCPUs (Intel Xeon).", "r²SCAN+rVV10 single point (12 atoms, 128 k-points): 46 s on 4 vCPUs (Intel Xeon).", "Together these used 6.3 vCPU-minutes."]}}